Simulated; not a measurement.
{"case": "Pd in place of Ni at the interface of NiSi(001) on Si(001)", "method": "The results below are calculated by density functional theory, and not measured. Each follows the name of its functional. The learned potential PET-MAD relaxed 264 starting structures. From its lowest, r²SCAN in our DFT code (PAW, 500 eV, Gaussian smearing of 0.1 eV) relaxed 23 to 0.02 eV/Å on a shifted 3×2 k-mesh, and gave the listed sites' values on 5×4. The slab has a dipole correction. Its two ends are held, at the distance that PET-MAD's relaxation or else the clean cell gave, unless r²SCAN's stress across it was over 0.3 GPa and so reset that. HSE06, also in our DFT code, ran on the whole cell at r²SCAN's structures. Its value is its difference from r²SCAN on 3×2, added to r²SCAN's. Taking that on 2×2 instead moves the energies and shifts that are given by up to 0.01 eV. For 3 of HSE06's sites our DFT code warned that a state with a gap or unpaired electrons might lie lower, which wasn't pursued. Band edges are the bulk crystal's in the same functional, placed in the cell by the potential at its atoms. For the lower density, only each region's lowest site, and any undistorted rival of a distorted one, were relaxed again by r²SCAN in a wider cell, with spin where they had it and values on 2×3. The meshes leave a change of under about 0.03 eV between the densities unresolved. A site has spin only where a moment is given. Nothing has spin–orbit coupling.", "check_against_measurements": "This method failed its check against measurements: r²SCAN missed 14 segregation and partition energies at silicides and germanides by 0.46 eV (root mean square), against 0.28 eV for guessing zero, though nearly all of those rest on one study each and about half weren't at equilibrium. Its shifts at the lowest site missed 22 measured changes in the effective barrier, mostly at unknown densities of dopant, by 0.26 eV, against 0.29 eV for guessing no change, and had the right sign for only 11 of the 15 that were 0.1 eV or more. No measurement tested the segregation energy from the semiconductor's interior, which site is lowest, the barriers themselves, or any value in HSE06 or at the lower density.", "numerical_checks": "In 24 cases at contacts, r²SCAN single points in VASP came within 0.08 eV of our DFT code's for one segregation energy each and any shift, and a finer k-mesh moved those by up to 0.04 eV. A longer search found no lower site for that energy but for a form of Se in Si that only a dense sheet can take. A slab thinner by a fifth moved four dopants' energies at one contact by up to 0.07 eV from the semiconductor's interior and 0.13 eV from the metal's.", "limits": "This is one ordered interface at 0 K, with one dopant atom in each cell. It has no steps, dislocations, vacancies, clusters or second phases, which can dominate a real sample, and nothing tests whether so much of the dopant would dissolve.", "interface": "Calculated figures here are r²SCAN's, unless another method is named. NiSi (MnP type, space group Pnma, with a = 5.11, b = 3.35 and c = 5.57 Å before straining) is laid with its (001) face on Si(001), and its [2 1 0] direction along the semiconductor's [0 1 0]. The semiconductor has r²SCAN's own lattice, and the contact is strained to fit it, by +1.3% along that direction and +2.7% across it, with a shear strain of 0.5%. That leaves it under a mean tension of 3.5 GPa, which a relaxed film lacks. That stress lowers a dopant's energy inside the contact by about 0.11 eV for each 5 Å³ that it adds, and does the opposite for one that shrinks the crystal. This orientation was picked because it fits a small cell, and needn't be the one in which a real film grows. The Si ends in a plane of 5 Si (a whole one has 6), with 1 bond between those atoms. The next plane has 1 Ni, and the one over it 6 Si. At the interface, 1 Si and 1 Ni lie off the contact's own sites, and are counted with it. The bonds from the semiconductor to the contact, up to 1.2 times the sum of the covalent radii, are 8 Si–Ni of 2.30 to 2.79 Å and 7 Si–Si of 2.32 to 2.61 Å. The slab has 30 Å of the semiconductor under 17 Å of the contact. The contact's far face is held on the strained crystal's sites, and is bare. Hydrogen closes every bond of the semiconductor's far face. The learned potential PET-MAD searched over where each crystal ends and how the two lie, with single atoms of Ni and Si added or removed, and r²SCAN relaxed 10 of its lowest structures. The lowest of those was taken. Short anneals with that potential then found no lower arrangement of the same atoms, and in r²SCAN another is only 0.07 eV higher. The search may have missed a lower structure, and kept only abrupt ones, so any mixing or further reaction of the two crystals is left out. The structure wasn't compared with a measured one.", "definitions": "The segregation energy is that of the cell with Pd on the lowest site found at the interface, less that with it on the lowest found in one side's interior, both in place of Ni. It is negative where the dopant prefers the interface, which reaches from about 3.4 Å under the boundary to 3.7 Å over it. The boundary is the height at which Si, below, meets NiSi. The energies in sites count from that lowest site at the interface. Every cell is neutral and has one dopant, so in an interior too the dopants form a sheet. Its carriers can pass to the other side, 1 to 2 nm away, so that reference isn't a bulk crystal's at a set Fermi level. The shift is the doped cell's barrier for electrons less the clean cell's, from the electrostatic potential at the deep atoms of each side, so that it includes any band bending in the first 1 to 2 nm. The barrier for holes changes by as much the other way. A barrier lies between the Fermi level and a band edge of bulk Si, and is negative where the Fermi level is in that band. Pd was also tried in place of Si or as an interstitial, with DFT only where the potential put that near the lowest. Sites that replace different atoms are compared at the chemical potentials that the crystals Si and NiSi set.", "warnings": ["In r²SCAN the fit leaves NiSi under a mean tension of 3.5 GPa, which can move a misfitting dopant's energy there by tenths of an eV from a relaxed film's."], "dopant_density_in_1e14_per_cm2": 1.12, "segregation_energy_eV": {"from the interior of NiSi": {"r2SCAN": -0.35, "HSE06": -0.37}}, "electron_barrier_shift_eV": {"r2SCAN": -0.01, "HSE06": -0.02}, "lowest_site_at_the_interface": {"relaxed_in": "r2SCAN", "place": "the fourth atomic layer of NiSi", "sort": "in place of Ni", "height_over_the_boundary_A": 2.4, "neighbours": "6 Si at 2.45 to 2.60 Å and 4 Ni at 2.66 to 2.93 Å", "replaces_atom": 184}, "barriers_eV": {"r2SCAN": {"clean": {"for electrons": 0.67, "for holes": 0.11}, "doped": {"for electrons": 0.66, "for holes": 0.12}}, "HSE06": {"clean": {"for electrons": 0.9, "for holes": 0.25}, "doped": {"for electrons": 0.88, "for holes": 0.27}}}, "at_a_lower_density_in_r2SCAN": {"dopant_density_in_1e14_per_cm2": 0.56, "segregation_energy_eV": {"from the interior of NiSi": -0.35}, "electron_barrier_shift_eV": -0.01, "neighbours_at_the_interface": "6 Si at 2.44 to 2.60 Å and 4 Ni at 2.65 to 2.93 Å"}, "over_all_sorts_of_site_in_r2SCAN": {"lowest_sort": {"at the interface": "in place of Ni", "inside Si": "as an interstitial", "inside NiSi": "in place of Ni"}, "segregation_energy_eV": {"from the interior of Si": -1.94, "from the interior of NiSi": -0.35}, "electron_barrier_shift_eV": -0.01}, "sites": [{"relaxed_in": "r2SCAN", "place": "the interior of Si", "sort": "as an interstitial", "height_over_the_boundary_A": -13.6, "neighbours": "10 Si at 2.45 to 2.77 Å", "counts_as_the_interface": false, "energy_eV": {"r2SCAN": 1.94}}, {"relaxed_in": "r2SCAN", "place": "the first atomic layer of Si", "sort": "in place of Si", "height_over_the_boundary_A": 0.4, "neighbours": "5 Si at 2.39 to 2.72 Å and 2 Ni at 2.73 to 2.77 Å", "replaces_atom": 138, "moved_off_that_site_A": 0.5, "counts_as_the_interface": true, "energy_eV": {"r2SCAN": 0.03}, "electron_barrier_shift_eV": {"r2SCAN": 0.0}}, {"relaxed_in": "r2SCAN", "place": "the third atomic layer of NiSi", "sort": "in place of Ni", "height_over_the_boundary_A": 1.9, "neighbours": "7 Si at 2.38 to 2.85 Å and 3 Ni at 2.65 to 2.99 Å", "replaces_atom": 159, "counts_as_the_interface": true, "energy_eV": {"r2SCAN": 0.15}, "electron_barrier_shift_eV": {"r2SCAN": 0.01}}, {"relaxed_in": "r2SCAN", "place": "the fourth atomic layer of NiSi", "sort": "in place of Ni", "height_over_the_boundary_A": 2.4, "neighbours": "6 Si at 2.45 to 2.60 Å and 4 Ni at 2.66 to 2.93 Å", "replaces_atom": 184, "counts_as_the_interface": true, "energy_eV": {"r2SCAN": 0.0, "HSE06": 0.0}, "electron_barrier_shift_eV": {"r2SCAN": -0.01, "HSE06": -0.02}}, {"relaxed_in": "r2SCAN", "place": "the fourth atomic layer of NiSi", "sort": "in place of Ni", "height_over_the_boundary_A": 2.5, "neighbours": "5 Si at 2.40 to 2.51 Å and 4 Ni at 2.64 to 2.83 Å", "replaces_atom": 152, "counts_as_the_interface": true, "energy_eV": {"r2SCAN": 0.08, "HSE06": 0.16}, "electron_barrier_shift_eV": {"r2SCAN": 0.0, "HSE06": 0.0}}, {"relaxed_in": "r2SCAN", "place": "the fourth atomic layer of NiSi", "sort": "in place of Ni", "height_over_the_boundary_A": 2.5, "neighbours": "5 Si at 2.38 to 2.64 Å and 6 Ni at 2.61 to 2.93 Å", "replaces_atom": 160, "counts_as_the_interface": true, "energy_eV": {"r2SCAN": 0.1}, "electron_barrier_shift_eV": {"r2SCAN": 0.01}}, {"relaxed_in": "r2SCAN", "place": "the interior of NiSi", "sort": "in place of Ni", "height_over_the_boundary_A": 7.3, "neighbours": "6 Si at 2.39 to 2.50 Å and 4 Ni at 2.66 to 2.76 Å", "replaces_atom": 224, "counts_as_the_interface": false, "energy_eV": {"r2SCAN": 0.35, "HSE06": 0.37}}, {"relaxed_in": "r2SCAN", "place": "the interior of NiSi", "sort": "in place of Ni", "height_over_the_boundary_A": 8.0, "neighbours": "6 Si at 2.38 to 2.52 Å and 4 Ni at 2.66 to 2.75 Å", "replaces_atom": 225, "counts_as_the_interface": false, "energy_eV": {"r2SCAN": 0.35}}], "change_in_an_electrons_potential_energy": {"about": "In r²SCAN, with the dopant on that lowest site: the median over the other atoms in slices of 4 Å, against the deep atoms of Si.", "height_over_the_boundary_A": [-29, -26, -22, -18, -14, -10, -5, -2, 2, 6, 10, 14, 16], "eV": [0.0, 0.0, 0.0, 0.0, 0.0, 0.0, 0.0, 0.0, 0.01, 0.01, 0.01, 0.01, 0.01]}, "structures": {"about": "Cartesian positions in Å, both relaxed in r²SCAN. The doped one has the lowest site at the interface, and began from PET-MAD's relaxed structure. Atoms count from 1.", "cell": [[3.8496, 7.6993, 0.0], [-7.6993, 7.6993, 0.0], [0.0, 0.0, 60.9708]], "boundary_z": 37.75, "held_atoms": [1, 2, 9, 10, 17, 18, 25, 26, 33, 34, 41, 42, 49, 50, 51, 52, 53, 54, 55, 56, 57, 58, 59, 60, 204, 205, 206, 207, 220, 221, 222, 223, 236, 237, 238, 239, 252, 253, 254, 255, 268, 269, 270, 271], "clean": ["Si 3.535 7.681 7.873", "Si 0.033 1.907 9.158", "Si -5.745 5.756 10.518", "Si -5.783 7.681 11.877", "Si -0.008 11.530 13.237", "Si -3.854 5.755 14.597", "Si 1.920 9.605 15.958", "Si -1.929 3.830 17.319", "Si -0.315 3.832 7.873", "Si 0.033 5.756 9.159", "Si -5.746 9.605 10.518", "Si 1.917 3.831 11.877", "Si -3.858 7.680 13.237", "Si -3.854 9.605 14.598", "Si -1.929 5.755 15.958", "Si -1.929 7.679 17.318", "Si -0.315 7.681 7.873", "Si 0.033 9.606 9.159", "Si 1.954 5.756 10.518", "Si 1.917 7.681 11.877", "Si -3.858 11.530 13.237", "Si -3.854 13.454 14.597", "Si -1.929 9.605 15.958", "Si -1.929 11.529 17.319", "Si -0.315 11.531 7.873", "Si -3.817 5.756 9.159", "Si -1.896 1.906 10.518", "Si -1.933 3.831 11.877", "Si 3.842 7.680 13.237", "Si -0.005 1.906 14.597", "Si -1.930 13.454 15.958", "Si -5.779 7.679 17.318", "Si -4.165 7.681 7.873", "Si -3.817 9.606 9.159", "Si -1.896 5.756 10.518", "Si -1.933 7.681 11.877", "Si -0.008 3.831 13.237", "Si -0.005 5.755 14.597", "Si -5.779 9.605 15.958", "Si -5.779 11.529 17.319", "Si -4.164 11.531 7.873", "Si -3.816 13.456 9.159", "Si -1.896 9.605 10.518", "Si -1.933 11.530 11.877", "Si -0.008 7.680 13.237", "Si -0.005 9.605 14.598", "Si 1.920 5.755 15.958", "Si 1.920 7.679 17.318", "H 2.062 7.680 7.670", "H -7.448 7.681 6.500", "H 0.252 3.832 6.500", "H -1.788 3.831 7.670", "H -1.788 7.683 7.670", "H 0.252 7.680 6.501", "H -1.788 11.531 7.670", "H -3.599 3.832 6.500", "H -5.638 7.681 7.670", "H -3.597 7.682 6.500", "H -5.637 11.531 7.671", "H -3.597 11.531 6.501", "Si -3.854 15.378 18.679", "Si -0.004 1.904 20.039", "Si -1.928 13.454 21.402", "Si -5.778 7.680 22.763", "Si -0.003 11.527 24.118", "Si -3.856 5.751 25.477", "Si 1.924 9.603 26.849", "Si -1.931 3.830 28.212", "Si -3.853 15.369 29.562", "Si -0.005 3.830 18.680", "Si -0.004 5.755 20.040", "Si -5.779 9.603 21.399", "Si -5.778 11.527 22.759", "Si -3.853 7.681 24.125", "Si -3.852 9.607 25.487", "Si -1.932 5.746 26.836", "Si -1.925 7.673 28.185", "Si -0.009 3.836 29.577", "Si -0.004 7.679 18.678", "Si -0.004 9.603 20.039", "Si 1.921 5.755 21.402", "Si 1.921 7.679 22.764", "Si -3.852 11.526 24.119", "Si -3.852 13.449 25.479", "Si -1.923 9.611 26.846", "Si -1.925 11.536 28.213", "Si -0.003 7.657 29.543", "Si -0.004 11.529 18.680", "Si -3.854 5.755 20.040", "Si 1.921 9.602 21.400", "Si -1.928 3.829 22.758", "Si -3.853 15.379 24.125", "Si -0.003 1.907 25.485", "Si -1.929 13.452 26.841", "Si -5.780 7.679 28.197", "Si -0.003 11.531 29.582", "Si -3.854 7.679 18.678", "Si -3.854 9.603 20.039", "Si -1.929 5.756 21.401", "Si -1.928 7.680 22.763", "Si -0.004 3.827 24.118", "Si -0.004 5.748 25.481", "Si -5.779 9.610 26.848", "Si -5.777 11.531 28.218", "Si -3.848 7.685 29.541", "Si -3.854 11.529 18.680", "Si -3.853 13.454 20.041", "Si -1.929 9.602 21.399", "Si -1.928 11.526 22.758", "Si -0.003 7.679 24.126", "Si 0.000 9.606 25.484", "Si 1.923 5.744 26.839", "Si 1.926 7.666 28.195", "Si -3.847 11.535 29.580", "Si -0.022 1.896 30.914", "Si -5.741 5.768 32.292", "Si -5.772 7.706 33.649", "Si 0.009 11.466 35.071", "Si -4.063 5.712 36.398", "Si -1.727 1.905 37.974", "Si -0.002 5.762 30.946", "Si -5.784 9.593 32.247", "Si -5.773 11.502 33.606", "Si -3.907 7.696 35.088", "Si -3.691 9.689 36.354", "Si -2.002 5.783 37.556", "Si -0.018 9.568 30.900", "Si 1.926 5.772 32.310", "Si 1.911 7.706 33.685", "Si -3.771 11.503 34.866", "Si -3.848 13.397 36.214", "Si -2.267 7.785 38.707", "Si -3.834 5.784 30.920", "Si 1.890 9.587 32.263", "Si -1.997 3.822 33.589", "Si 0.010 0.012 35.015", "Si 0.012 1.956 36.363", "Si -2.168 13.195 37.837", "Si -3.844 9.594 30.916", "Si -1.930 5.791 32.313", "Si -1.928 7.685 33.750", "Si -0.072 3.782 34.877", "Si -0.032 5.691 36.228", "Si -5.747 10.341 37.471", "Si -3.840 13.460 30.950", "Si -1.921 9.555 32.285", "Si -1.840 11.497 33.589", "Si 0.027 7.764 35.120", "Si 0.037 9.645 36.636", "Si 1.928 5.040 37.331", "Ni -5.861 9.662 39.691", "Ni 0.779 4.334 40.373", "Si -3.802 9.717 38.960", "Si -4.628 11.447 40.749", "Ni -2.969 8.458 42.410", "Ni -4.143 10.689 43.003", "Si -5.232 9.022 41.822", "Si 1.263 3.597 43.589", "Ni -0.466 6.515 39.768", "Ni -1.244 9.086 40.318", "Si 1.891 6.129 39.381", "Si 0.825 8.195 40.809", "Ni 2.346 5.218 42.394", "Ni 1.210 7.523 43.044", "Si 0.089 5.824 41.917", "Si -1.030 8.241 43.635", "Ni -2.566 11.567 39.612", "Ni -3.786 13.638 40.447", "Si -0.415 10.983 39.132", "Si -5.179 5.426 40.746", "Ni 0.052 9.830 42.382", "Ni -1.050 12.223 43.012", "Si -2.165 10.650 41.739", "Si -3.324 12.884 43.521", "Ni 2.879 8.185 39.696", "Ni -2.376 2.676 40.278", "Si -6.408 7.429 39.241", "Si -0.033 2.162 40.918", "Ni -6.016 6.835 42.350", "Ni 0.485 1.402 43.096", "Si 3.219 7.462 41.904", "Si -1.842 2.031 43.618", "Ni -3.042 5.229 39.689", "Ni -4.279 7.652 40.189", "Si -1.078 4.114 39.054", "Si -2.252 6.872 41.066", "Ni -0.762 3.649 42.432", "Ni -1.870 5.993 43.142", "Si -2.930 4.332 41.829", "Si -4.090 6.748 43.606", "Ni -1.899 9.864 37.856", "Ni -5.660 9.812 45.120", "Ni 0.883 4.401 45.786", "Si -3.396 9.184 44.576", "Si -4.540 11.441 46.317", "Ni -2.997 8.345 47.832", "Ni -5.662 9.812 50.557", "Ni 0.883 4.413 51.214", "Ni -4.153 10.652 48.504", "Si -3.394 9.131 50.017", "Si -5.266 9.025 47.302", "Si 1.271 3.621 49.037", "Si -4.553 11.446 51.802", "Ni -3.007 8.348 53.259", "Ni -4.162 10.658 53.937", "Si -5.272 9.029 52.725", "Si 1.272 3.640 54.471", "Ni -0.269 6.713 45.117", "Ni -1.424 9.052 45.796", "Si 1.985 6.023 44.569", "Si 0.834 8.346 46.332", "Ni 2.389 5.254 47.828", "Ni -0.272 6.728 50.559", "Ni -1.425 9.032 51.223", "Ni 1.233 7.555 48.509", "Si 1.997 6.041 50.020", "Si 0.123 5.926 47.297", "Si -1.034 8.247 49.049", "Si 0.834 8.366 51.802", "Ni 2.382 5.269 53.259", "Ni 1.227 7.579 53.937", "Si 0.117 5.949 52.725", "Si -1.038 8.259 54.471", "Ni -2.580 11.380 45.085", "Ni -3.731 13.657 45.746", "Si -0.329 10.685 44.543", "Si -1.472 12.988 46.323", "Ni 0.073 9.875 47.836", "Ni -2.580 11.353 50.559", "Ni -3.732 13.654 51.218", "Ni -1.078 12.191 48.509", "Si -0.315 10.665 50.019", "Si -2.190 10.575 47.287", "Si -3.342 12.871 49.044", "Si -1.473 12.986 51.803", "Ni 0.073 9.888 53.259", "Ni -1.082 12.198 53.937", "Si -2.192 10.569 52.725", "Si -3.347 12.879 54.471", "Ni 2.803 8.238 45.111", "Ni -2.222 2.855 45.793", "Si -6.454 7.588 44.573", "Si 0.059 2.181 46.320", "Ni -6.080 6.805 47.826", "Ni 2.806 8.269 50.560", "Ni -2.194 2.874 51.222", "Ni 0.459 1.401 48.505", "Si -6.474 7.587 50.016", "Si 3.204 7.461 47.295", "Si -1.810 2.081 49.048", "Si 0.065 2.207 51.802", "Ni -6.087 6.809 53.259", "Ni 0.458 1.419 53.937", "Si 3.197 7.489 52.725", "Si -1.807 2.100 54.471", "Ni -3.364 5.193 45.120", "Ni -4.494 7.520 45.782", "Si -1.099 4.472 44.618", "Si -2.240 6.822 46.326", "Ni -0.705 3.707 47.825", "Ni -3.352 5.193 50.558", "Ni -4.503 7.495 51.216", "Ni -1.845 6.022 48.505", "Si -1.086 4.501 50.016", "Si -2.967 4.398 47.293", "Si -4.109 6.712 49.042", "Si -2.245 6.828 51.801", "Ni -0.697 3.729 53.259", "Ni -1.852 6.039 53.937", "Si -2.962 4.410 52.725", "Si -4.117 6.719 54.471"], "doped": ["Si 3.535 7.681 7.826", "Si 0.033 1.907 9.111", "Si -5.746 5.757 10.472", "Si -5.784 7.682 11.831", "Si -0.010 11.532 13.191", "Si -3.858 5.757 14.552", "Si 1.917 9.608 15.914", "Si -1.934 3.834 17.275", "Si -0.315 3.832 7.825", "Si 0.033 5.756 9.112", "Si -5.746 9.607 10.471", "Si 1.915 3.832 11.831", "Si -3.860 7.682 13.192", "Si -3.858 9.607 14.553", "Si -1.933 5.758 15.913", "Si -1.934 7.683 17.274", "Si -0.315 7.681 7.826", "Si 0.033 9.606 9.111", "Si 1.953 5.757 10.471", "Si 1.915 7.682 11.831", "Si -3.860 11.532 13.191", "Si -3.858 13.457 14.552", "Si -1.933 9.608 15.914", "Si -1.934 11.533 17.275", "Si -0.315 11.531 7.826", "Si -3.817 5.756 9.111", "Si -1.896 1.907 10.471", "Si -1.935 3.832 11.831", "Si 3.839 7.682 13.192", "Si -0.008 1.908 14.552", "Si -1.933 13.457 15.913", "Si -5.784 7.683 17.274", "Si -4.165 7.681 7.826", "Si -3.817 9.606 9.112", "Si -1.897 5.757 10.471", "Si -1.935 7.682 11.831", "Si -0.010 3.833 13.191", "Si -0.008 5.758 14.552", "Si -5.783 9.608 15.914", "Si -5.784 11.533 17.275", "Si -4.164 11.531 7.826", "Si -3.816 13.456 9.112", "Si -1.896 9.606 10.471", "Si -1.935 11.531 11.831", "Si -0.010 7.682 13.192", "Si -0.008 9.607 14.553", "Si 1.917 5.758 15.913", "Si 1.916 7.683 17.274", "H 2.062 7.680 7.622", "H -7.448 7.681 6.453", "H 0.252 3.832 6.453", "H -1.788 3.831 7.622", "H -1.788 7.683 7.623", "H 0.252 7.680 6.453", "H -1.788 11.531 7.623", "H -3.599 3.832 6.453", "H -5.638 7.681 7.623", "H -3.597 7.682 6.453", "H -5.637 11.531 7.624", "H -3.597 11.531 6.453", "Si -3.859 15.382 18.635", "Si -0.011 1.908 19.997", "Si -1.935 13.459 21.360", "Si -5.787 7.685 22.722", "Si -0.012 11.533 24.077", "Si -3.866 5.758 25.437", "Si 1.913 9.610 26.809", "Si -1.944 3.837 28.172", "Si -3.866 15.380 29.524", "Si -0.010 3.834 18.637", "Si -0.010 5.760 19.998", "Si -5.786 9.608 21.357", "Si -5.786 11.533 22.718", "Si -3.862 7.688 24.084", "Si -3.862 9.614 25.447", "Si -1.943 5.753 26.796", "Si -1.938 7.681 28.145", "Si -0.022 3.844 29.539", "Si -0.009 7.683 18.635", "Si -0.011 9.607 19.996", "Si 1.914 5.760 21.359", "Si 1.913 7.685 22.722", "Si -3.861 11.533 24.078", "Si -3.863 13.455 25.439", "Si -1.934 9.619 26.805", "Si -1.936 11.545 28.173", "Si -0.016 7.667 29.504", "Si -0.010 11.533 18.636", "Si -3.860 5.759 19.997", "Si 1.913 9.608 21.358", "Si -1.937 3.835 22.717", "Si -3.862 15.385 24.084", "Si -0.013 1.914 25.444", "Si -1.940 13.461 26.801", "Si -5.793 7.688 28.158", "Si -0.015 11.541 29.543", "Si -3.860 7.683 18.635", "Si -3.861 9.607 19.996", "Si -1.936 5.761 21.359", "Si -1.937 7.685 22.722", "Si -0.013 3.834 24.077", "Si -0.014 5.755 25.440", "Si -5.789 9.618 26.808", "Si -5.789 11.539 28.180", "Si -3.860 7.695 29.502", "Si -3.859 11.533 18.637", "Si -3.860 13.459 19.998", "Si -1.936 9.607 21.357", "Si -1.936 11.532 22.717", "Si -0.012 7.685 24.085", "Si -0.010 9.613 25.444", "Si 1.912 5.752 26.800", "Si 1.914 7.674 28.156", "Si -3.859 11.545 29.540", "Si -0.039 1.906 30.879", "Si -5.752 5.777 32.255", "Si -5.781 7.717 33.610", "Si -0.011 11.489 35.045", "Si -4.091 5.730 36.382", "Si -1.721 1.913 37.941", "Si -0.017 5.771 30.906", "Si -5.798 9.604 32.208", "Si -5.790 11.514 33.565", "Si -3.921 7.704 35.058", "Si -3.702 9.705 36.312", "Si -2.032 5.781 37.556", "Si -0.033 9.578 30.862", "Si 1.912 5.783 32.268", "Si 1.891 7.715 33.646", "Si -3.791 11.519 34.825", "Si -3.868 13.414 36.167", "Si -2.178 7.829 38.627", "Si -3.847 5.795 30.881", "Si 1.871 9.600 32.229", "Si -2.017 3.838 33.557", "Si -0.005 0.023 34.965", "Si -0.005 1.968 36.307", "Si -2.211 13.240 37.815", "Si -3.858 9.605 30.878", "Si -1.944 5.804 32.276", "Si -1.943 7.698 33.716", "Si -0.087 3.801 34.837", "Si -0.068 5.699 36.207", "Si -5.776 10.376 37.426", "Si -3.851 13.470 30.911", "Si -1.936 9.566 32.249", "Si -1.854 11.507 33.554", "Si 0.011 7.770 35.090", "Si 0.041 9.658 36.601", "Si 1.908 5.070 37.290", "Ni -5.874 9.736 39.661", "Ni 0.782 4.335 40.378", "Si -3.824 9.806 38.863", "Si -4.615 11.482 40.723", "Ni -2.946 8.448 42.415", "Ni -4.125 10.694 42.989", "Si -5.275 9.073 41.831", "Si 1.276 3.601 43.582", "Ni -0.429 6.505 39.750", "Ni -1.241 9.063 40.311", "Si 1.916 6.099 39.370", "Si 0.819 8.188 40.821", "Ni 2.369 5.225 42.389", "Ni 1.222 7.520 43.045", "Si 0.104 5.820 41.920", "Si -1.021 8.233 43.646", "Ni -2.568 11.591 39.571", "Ni -3.745 13.678 40.410", "Si -0.417 10.975 39.126", "Si -5.184 5.358 40.783", "Ni 0.048 9.819 42.385", "Ni -1.053 12.208 43.016", "Si -2.164 10.643 41.709", "Si -3.313 12.890 43.527", "Ni 2.834 8.197 39.677", "Ni -2.382 2.670 40.277", "Si -6.553 7.539 39.088", "Si -0.042 2.163 40.913", "Ni -6.004 6.841 42.350", "Ni 0.467 1.405 43.098", "Si 3.230 7.463 41.885", "Si -1.844 2.031 43.619", "Ni -3.019 5.178 39.697", "Pd -4.302 7.638 40.106", "Si -1.064 4.100 39.047", "Si -2.187 6.850 41.059", "Ni -0.755 3.650 42.440", "Ni -1.863 5.990 43.145", "Si -2.926 4.321 41.840", "Si -4.082 6.747 43.606", "Ni -1.890 9.897 37.813", "Ni -5.656 9.813 45.115", "Ni 0.892 4.401 45.785", "Si -3.393 9.185 44.572", "Si -4.535 11.440 46.317", "Ni -2.995 8.343 47.832", "Ni -5.660 9.812 50.557", "Ni 0.884 4.413 51.214", "Ni -4.150 10.652 48.504", "Si -3.393 9.130 50.018", "Si -5.262 9.024 47.301", "Si 1.274 3.621 49.036", "Si -4.552 11.446 51.803", "Ni -3.007 8.349 53.259", "Ni -4.162 10.658 53.937", "Si -5.272 9.029 52.725", "Si 1.272 3.640 54.471", "Ni -0.260 6.707 45.120", "Ni -1.424 9.047 45.802", "Si 1.996 6.022 44.570", "Si 0.836 8.345 46.334", "Ni 2.394 5.254 47.829", "Ni -0.271 6.727 50.559", "Ni -1.423 9.032 51.223", "Ni 1.235 7.554 48.511", "Si 1.999 6.040 50.021", "Si 0.128 5.923 47.300", "Si -1.032 8.245 49.049", "Si 0.835 8.365 51.802", "Ni 2.382 5.269 53.259", "Ni 1.227 7.579 53.937", "Si 0.117 5.949 52.725", "Si -1.038 8.259 54.471", "Ni -2.574 11.378 45.086", "Ni -3.725 13.657 45.751", "Si -0.326 10.675 44.549", "Si -1.468 12.988 46.326", "Ni 0.075 9.874 47.838", "Ni -2.579 11.353 50.559", "Ni -3.731 13.654 51.219", "Ni -1.074 12.190 48.511", "Si -0.313 10.665 50.021", "Si -2.187 10.575 47.288", "Si -3.338 12.871 49.045", "Si -1.471 12.986 51.804", "Ni 0.073 9.888 53.259", "Ni -1.082 12.198 53.937", "Si -2.192 10.569 52.725", "Si -3.347 12.879 54.471", "Ni 2.806 8.239 45.114", "Ni -2.219 2.853 45.795", "Si -6.452 7.589 44.568", "Si 0.064 2.181 46.320", "Ni -6.077 6.805 47.828", "Ni 2.809 8.269 50.560", "Ni -2.191 2.873 51.222", "Ni 0.463 1.401 48.505", "Si -6.472 7.587 50.017", "Si 3.206 7.462 47.296", "Si -1.808 2.080 49.048", "Si 0.067 2.207 51.802", "Ni -6.087 6.809 53.259", "Ni 0.458 1.419 53.937", "Si 3.197 7.489 52.725", "Si -1.807 2.100 54.471", "Ni -3.363 5.189 45.118", "Ni -4.491 7.520 45.781", "Si -1.094 4.470 44.623", "Si -2.238 6.819 46.325", "Ni -0.702 3.706 47.825", "Ni -3.350 5.192 50.559", "Ni -4.502 7.495 51.217", "Ni -1.843 6.021 48.504", "Si -1.085 4.500 50.016", "Si -2.965 4.396 47.294", "Si -4.106 6.711 49.044", "Si -2.244 6.827 51.802", "Ni -0.697 3.729 53.259", "Ni -1.852 6.039 53.937", "Si -2.962 4.410 52.725", "Si -4.117 6.719 54.471"]}, "run_times": ["r²SCAN relaxation in our DFT code, 24 runs (271 to 272 atoms): 373 to 1,052 s each on 16 vCPUs (AMD EPYC).", "search of the dopant's sites with the learned potential PET-MAD (271 atoms): 1,441 s on 16 vCPUs (Intel Xeon).", "r²SCAN single point in our DFT code, 10 runs (2 to 271 atoms): 3 to 324 s each on 16 vCPUs (AMD EPYC).", "r²SCAN single point in our DFT code, 13 runs (271 to 542 atoms): 340 to 741 s each on 32 vCPUs (AMD EPYC).", "HSE06 single point in our DFT code, 4 runs (271 atoms): 531 to 1,128 s each on 60 vCPUs (Intel Xeon).", "HSE06 single point in our DFT code, 4 runs (271 atoms): 474 to 528 s each on 32 vCPUs (AMD EPYC).", "r²SCAN relaxation in our DFT code, 3 runs (542 atoms): 568 to 958 s each on 60 vCPUs (AMD EPYC, Intel Xeon).", "r²SCAN band edges of a bulk crystal in our DFT code, 2 runs (2 atoms): 5 s each on 16 vCPUs (AMD EPYC).", "HSE06 band edges of a bulk crystal in our DFT code (2 atoms): 7 s on 16 vCPUs (AMD EPYC)."]}